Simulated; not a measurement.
{"formula": "Rb2W2O3(O2)4·3H2O", "space_group": "P-1", "property": "band gap under pressure", "method": {"name": "r²SCAN, from cells of slightly less and more volume with the shape and atoms relaxed, at 0 K", "program": "dft", "known_error": "In our tests of r²SCAN on nine mostly stiff crystals without moments, the gap's dE/d ln V was on average 1.0 eV from the measured one and its dE/dP 7 meV per GPa, though a soft crystal's error per GPa can be many times that."}, "notes": ["The slopes leave out spin–orbit coupling, which can change them.", "The remaining notes are on the crystal's structure and ground state.", "In a wide-gap oxide of Ti, V, Nb, Ta, Mo or W, the gap in r²SCAN is typically 0 to 15% below the measured edge of absorption, by our tests."], "caution": "Some of these results are doubtful; see the notes after them.", "structure": {"cell": {"a": 6.384, "b": 8.019, "c": 12.364, "alpha": 104.76, "beta": 92.66, "gamma": 104.47}, "sites": [["Rb", "2i", 0.0967, 0.2635, 0.0397], ["Rb", "2i", 0.2141, 0.2316, 0.3607], ["W", "2i", 0.1852, 0.7014, 0.3739], ["W", "2i", 0.4477, 0.8806, 0.1556], ["O", "2i", 0.0273, 0.163, 0.6533], ["O", "2i", 0.1071, 0.5112, 0.2634], ["O", "2i", 0.1063, 0.2893, 0.5863], ["O", "2i", 0.2157, 0.5952, 0.4965], ["O", "2i", 0.2529, 0.6413, 0.0897], ["O", "2i", 0.2742, 0.012, 0.1462], ["O", "2i", 0.2745, 0.962, 0.5255], ["O", "2i", 0.2783, 0.9396, 0.7701], ["O", "2i", 0.2913, 0.9908, 0.8942], ["O", "2i", 0.3208, 0.3027, 0.8355], ["O", "2i", 0.3749, 0.7152, 0.0063], ["O", "2i", 0.3933, 0.8538, 0.3065], ["O", "2i", 0.4263, 0.6625, 0.4564], ["O", "2i", 0.4217, 0.5937, 0.7456], ["H", "2i", 0.1676, 0.0161, 0.5631], ["H", "2i", 0.2058, 0.2442, 0.7716], ["H", "2i", 0.3313, 0.5118, 0.6782], ["H", "2i", 0.3491, 0.6875, 0.7687], ["H", "2i", 0.3831, 0.4217, 0.8253], ["H", "2i", 0.4034, 0.0049, 0.5818]], "relaxed_in": "r²SCAN", "starting_structure": "a calculated one from the Materials Project"}, "values": {"gap_slope_with_pressure_meV_per_GPa": -15.7, "gap_slope_with_log_volume_eV": 0.38, "least_direct_gap_slope_with_log_volume_eV": 0.42, "hydrostatic_bulk_modulus_GPa": 24.3}, "ground_state": {"method": "r²SCAN", "program": "dft", "energy_above_hull_meV_per_atom": 133, "band_gap_eV": 3.54, "band_gap_with_spin_orbit_eV": 3.47, "magnetic_order": "none"}, "notes_on_the_results": {"notes": ["With 2% less and more volume (steps of 0.02 in ln V), and the shape and atoms relaxed, the pressure changes by +0.52 and −0.45 GPa, which is a bulk modulus of 24.3 GPa. Each 1% of volume changes a by 0.44%, b by 0.23% and c by 0.32%, and the angles too.", "The r²SCAN gap changes by −7 meV when squeezed and by +8 meV when stretched, so dE/d ln V is 0.38 eV and dE/dP is −15.7 meV per GPa.", "The least direct gap changes by −9 meV when squeezed and by +8 meV when stretched, so its dE/d ln V is 0.42 eV and its dE/dP is −17.1 meV per GPa.", "A slope of under 1 eV in the volume is within the method's error, so even its sign is unsure."]}, "run_times": {"this_property": ["r²SCAN relaxation in a fixed cell, 11 runs (48 atoms, 90 k-points): from 57 s (5 steps) to 5.2 min (9 steps) on 16 vCPUs, summing to 22 min.", "r²SCAN single point with band energies, 3 runs (48 atoms, 18 k-points, bands at 62 k-points): 58 to 61 s each on 16 vCPUs (Intel Xeon), summing to 3.0 min.", "Together these used 6.6 vCPU-hours."]}}